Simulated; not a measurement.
{"formula": "Sr2BiF", "space_group": "Cmce", "property": "relaxed structure and formation energy", "method": {"name": "r²SCAN+rVV10", "program": "our DFT code"}, "notes": ["A learned potential took the relaxation's first steps, and DFT finished it. No distortion of lower symmetry was looked for, except any that an order of spins or orbitals brings, so the crystal may be unstable against one.", "The values with spin–orbit coupling rest on a further run, with no atom moved. All the others leave it out. In our tests on six compounds, our DFT code and VASP differed by 0.01 eV per atom on average in the coupling's effect on the formation energy.", "The hull is built from a list of measured and predicted phases of these elements, in the same method. Most of those were relaxed by a learned potential and then loosely by DFT, which in a few left the potential's cell as it was.", "Without spin–orbit coupling, which lowers free atoms of Tl, Pb, Bi and Po, the cohesive energy is too high.", "A label such as Sr1 counts that element's sites, in the structure's order.", "The formation energy is relative to fcc Sr (ferromagnetic in r²SCAN+rVV10, unlike the real metal; the moments lower that metal by about 8 meV per Sr atom), rhombohedral Bi and F₂ molecules.", "Our list of phases has no other structure of this formula, so none was compared.", "Without spin–orbit coupling, the gap in r²SCAN+rVV10 of a compound of Pb, Bi or Po can be far wider than the real one, as it is in PbTe and Bi₂Te₃.", "With spin–orbit coupling a gap in r²SCAN+rVV10 is usually too narrow, so it needn't be nearer the real one than the gap without."], "structure": {"cell": {"a": 7.237, "b": 14.183, "c": 9.511}, "sites": [["Sr", "8e", 0.25, 0.148, 0.25], ["Sr", "8f", 0, 0.1166, 0.609], ["Bi", "8f", 0, 0.1651, 0.9413], ["F", "8f", 0, 0.0569, 0.3632]], "relaxed_in": "r²SCAN+rVV10", "before_relaxation": {"source": "a calculated one from the Alexandria database", "space_group": "Cmce", "cell": {"a": 7.334, "b": 14.527, "c": 9.579}, "sites": [["Sr", "8e", 0.25, 0.152, 0.25], ["Sr", "8f", 0, 0.1148, 0.6109], ["Bi", "8f", 0, 0.1686, 0.9423], ["F", "8f", 0, 0.0576, 0.3611]]}}, "values": {"formation_energy_eV_per_atom": -2.227, "energy_above_hull_meV_per_atom": 99, "cohesive_energy_eV_per_atom": 4.06, "band_gap_eV": 0.72, "gap_is_direct": false, "least_direct_gap_eV": 1.05, "density_g_per_cm3": 5.49, "volume_Å3_per_atom": 30.51, "magnetic_order": "none", "formation_energy_with_spin_orbit_eV_per_atom": -2.211, "band_gap_with_spin_orbit_eV": 0.51, "least_direct_gap_with_spin_orbit_eV": 0.8, "dimensions_of_bonding": 3, "is_polar": false, "nearest_neighbours_Å": {"Sr–F": 2.47, "Sr–Bi": 3.23}, "neighbours": {"Sr1": "2 F at 2.47 Å (117° apart), 4 Bi (2 at 3.46 and 2 at 3.69 Å) and 2 Sr at 3.62 Å", "Sr2": "2 F at 2.47 and 2.49 Å (76° apart) and 4 Bi (1 at 3.23, 1 at 3.48 and 2 at 3.71 Å)", "Bi": "8 Sr at 3.23 to 3.71 Å", "F": "4 Sr (3 at 2.47 and 1 at 2.49 Å)"}, "lowest_mixture_of_other_formulas": [{"formula": "Sr5Bi3F", "space_group": "I4/mcm", "share_of_atoms": 0.75, "formation_energy_eV_per_atom": -1.673, "structure_is_by_analogy": true}, {"formula": "SrF2", "space_group": "Fm-3m", "share_of_atoms": 0.25, "formation_energy_eV_per_atom": -4.284, "structure_is_from": "the Materials Project"}], "energy_above_that_mixture_meV_per_atom": 99}, "notes_on_the_results": {"notes": ["No moments survive from a start with parallel spins.", "The band gap is indirect, from the zone-boundary point k = (0, 1, 0) to Γ. The least direct gap lies at Γ. Here k is in the reciprocal axes of the conventional cell."], "on_the_method": {"known_error": "On compounds with a large volume per atom in our tests, it missed measured formation enthalpies by 0.06 eV per atom and volumes by 1.7% on average. Its competing phases and elements may have used any of our builds. Put on one zero, their energies agreed within 0.13 meV per atom in nine of ten, but about one magnetic run in fifty ended in another state."}}, "run_times": {"relaxation_and_ground_state": ["The learned potential PET-MAD, first guess at the structure, which DFT may not use (16 atoms): 15 s on 4 vCPUs (AMD EPYC).", "Our DFT code, r²SCAN+rVV10 single point, 2 runs (16 atoms): 14 s (36 k-points) and 35 s (24 k-points, spin-polarised) on 4 vCPUs (AMD EPYC).", "Our DFT code, r²SCAN+rVV10 single point (16 atoms, 90 k-points): 12 s on 16 vCPUs (AMD EPYC).", "Our DFT code, r²SCAN+rVV10 relaxation (16 atoms, 48 k-points, 5 steps): 15 s on 16 vCPUs (AMD EPYC).", "Our DFT code, r²SCAN+rVV10 single point with band energies, 2 runs (16 atoms, 72 k-points): 9 s (bands at 8 k-points) and 20 s (bands at 64 k-points) on 16 vCPUs (AMD EPYC).", "Our DFT code, r²SCAN+rVV10+SOC single point with band energies, 2 runs (16 atoms, 36 k-points): 19 s (bands at 12 k-points) and 27 s (with a search for the band edges over many further k-points) on 16 vCPUs (AMD EPYC).", "Together these used 31 vCPU-minutes."]}}